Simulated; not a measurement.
{"material": "Fm-3m TiC(100) on P6/mmm VB₂(10-12)", "family": "joints between two conductors", "design": {"substrate": "VB2", "film": "TiC", "fit": 1}, "method": "One abrupt interface between two stoichiometric slabs in vacuum, at 0 K, with the film strained to the substrate. Each crystal was relaxed beforehand in r²SCAN+rVV10 in VASP. The learned potential PET-MAD ranked its faces and endings, and with D3 chose the arrangement, and but for a ferromagnet set the film's thinning and inner displacements and each slab's far face, which DFT holds as they are. r²SCAN+rVV10 in our DFT code (PAW, 480 eV, dipole correction) relaxed up to 6 Å on each side of the interface, and the same atoms of each slab alone, for up to three pairs of endings. The values are those of the pair with the highest work of separation less what its two cuts cost in the potential.", "check_against_measurements": {"summary": "The works were compared with published values for 30 pairs. The 6 pairs of solid elements, whose values rest on estimated surface energies, were 0.27 J/m² off (root mean square), but the 24 of a metal on a carbide, nitride or boride, mostly measured as liquid drops and then raised by 28% (the median by which the solid metals' calculated surface energies exceed their liquids' measured surface tensions), were 1.3 J/m² too high on average, and their differences hardly beat predicting none (1.15 against 1.26 J/m²). The work functions of 41 faces, nearly all of elements, were 0.31 eV off, and 0.11 eV too low on average. Works between other compounds, and the distance, are unchecked. About a fifth of the library was added after this comparison: most of its magnets, ordered alloys and semimetals, every crystal of over 24 atoms, and those with Pr, Nd or a noble gas.", "properties": {"work of separation": {"bar": "missed, with an error in a change of 1.18 J/m², against a bar of 0.45 and 1.44 for predicting no change", "least_change_taken_as_resolved": "1.45 J/m²"}, "contact potential": {"bar": "missed, with an error in a change of 0.41 eV, against a bar of 0.30 and 0.82 for predicting no change", "least_change_taken_as_resolved": "0.45 eV"}}}, "warnings": ["Nothing tests whether the two crystals would react, or whether this interface could be grown. Other faces, endings or oxygen contents can give very different values."], "caution": "Some of these results are doubtful; see the notes after them.", "substrate": {"formula": "VB2", "space_group": "P6/mmm", "lattice_lengths_A": [2.986, 2.986, 3.008], "face": "(10-12)", "cells_in_the_ending": 1, "outer_planes_before_relaxing": "V, B at 0.4 Å, B at 0.9 Å, V at 1.3 Å", "bare_work_function_eV": 3.85}, "film": {"formula": "TiC", "space_group": "Fm-3m", "lattice_lengths_A": [4.326, 4.326, 4.326], "face": "(100)", "cells_in_the_ending": 1, "outer_planes_before_relaxing": "TiC, TiC at 2.2 Å", "bare_work_function_eV": 4.57}, "fit": "2 cells of TiC(100) on 1 of VB₂(10-12), with [011] along [1-210], in 17.9 Å² and 48 atoms; the film is strained by −2.2% and −2.4% in the plane and +1.3% along its normal", "values": {"work_of_separation_J_per_m2": 4.05, "shortest_distance_across_A": 1.67, "contact_potential_eV": 0.71}, "standard_errors": {}, "definitions": {"work_of_separation_J_per_m2": "The energy to part the interface into two relaxed slabs, with the film still strained.", "shortest_distance_across_A": "The shortest distance between an atom of the substrate and one of the film.", "contact_potential_eV": "The film's work function less the substrate's, on the bare faces that join."}, "search": ["the learned potential PET-MAD, with D3's dispersion, relaxed 32 placings of 2 pairs of endings, and has a work of separation of 4.73 J/m² for this one", "VB₂ ends, before relaxing and in one cell of its face, in V, B at 0.4 Å, B at 0.9 Å, V at 1.3 Å", "TiC ends, before relaxing and in one cell of its face, in TiC, TiC at 2.2 Å"], "other_endings": ["in the same DFT with VB₂ ending in B, B at 0.4 Å, V at 0.9 Å, B at 1.3 Å, which ranks 1.33 J/m² behind: contact potential −0.57 eV and work of separation 2.73 J/m²"], "bonding": "shortest distance across 1.67 Å (C–B, the film's atom first); contacts within 1.17 times their covalent radii and 0.7 Å of both atoms' shortest: C–B 5.6 per nm² at 1.67 Å, C–V 5.6 per nm² at 1.93 Å, Ti–B 5.6 per nm² at 2.50 Å, Ti–V 5.6 per nm² at 3.16 Å", "structure": {"cell_A": [[2.986, 0.0, 0.0], [0.0, 5.982, 0.0], [0.0, 0.0, 35.84]], "symbols": "B B V B B V B B V B B V B B V B B V B B V B B V Ti C Ti C Ti C Ti C Ti C Ti C Ti C Ti C Ti C Ti C Ti C Ti C", "substrate_atoms": 24, "positions_from_the_learned_potential_A": [[0.0, 3.7, 6.75], [1.49, 4.52, 6.97], [1.49, 2.4, 7.55], [1.49, 0.08, 7.71], [2.99, 0.81, 8.18], [0.0, 4.55, 8.78], [2.99, 2.27, 9.18], [1.49, 3.04, 9.62], [1.49, 0.79, 10.04], [1.49, 4.54, 10.47], [2.99, 5.28, 10.9], [2.99, 3.03, 11.33], [2.98, 0.78, 11.77], [1.49, 1.51, 12.19], [1.49, 5.24, 12.61], [1.49, 2.99, 13.06], [2.99, 3.73, 13.49], [0.0, 1.51, 13.92], [2.98, 5.22, 14.32], [1.49, 0.02, 14.77], [1.49, 3.74, 15.13], [1.49, 1.52, 15.81], [2.98, 2.29, 16.51], [0.0, 5.92, 16.32], [0.0, 2.69, 28.98], [1.5, 4.19, 29.09], [1.5, 4.19, 26.87], [0.0, 2.69, 26.89], [0.0, 2.69, 24.7], [1.5, 4.19, 24.71], [1.49, 4.19, 22.52], [0.0, 2.69, 22.51], [0.0, 2.7, 20.33], [1.49, 4.18, 20.3], [1.49, 4.18, 18.19], [0.0, 2.69, 18.11], [0.0, 5.68, 28.98], [1.5, 1.2, 29.09], [1.5, 1.2, 26.87], [0.0, 5.68, 26.89], [0.0, 5.68, 24.7], [1.5, 1.19, 24.71], [1.5, 1.2, 22.53], [0.0, 5.68, 22.53], [0.0, 5.68, 20.35], [1.49, 1.2, 20.35], [1.49, 1.22, 18.26], [0.0, 5.68, 18.21]], "relaxed_positions_A": [[0.0, 3.7, 6.75], [1.49, 4.52, 6.97], [1.49, 2.4, 7.55], [1.49, 0.08, 7.71], [2.99, 0.81, 8.18], [0.0, 4.55, 8.78], [2.99, 2.27, 9.18], [1.49, 3.04, 9.62], [1.49, 0.79, 10.04], [1.49, 4.54, 10.47], [2.99, 5.28, 10.9], [2.99, 3.03, 11.33], [2.99, 0.78, 11.77], [1.49, 1.52, 12.2], [1.49, 5.25, 12.62], [1.49, 3.0, 13.07], [2.99, 3.73, 13.51], [0.0, 1.51, 13.92], [2.99, 5.23, 14.34], [1.49, 0.04, 14.79], [1.49, 3.75, 15.15], [1.49, 1.53, 15.84], [2.99, 2.3, 16.52], [0.0, 5.93, 16.35], [0.0, 2.72, 29.05], [1.49, 4.21, 29.16], [1.49, 4.21, 26.94], [-0.0, 2.71, 26.96], [-0.0, 2.72, 24.77], [1.49, 4.21, 24.78], [1.49, 4.21, 22.6], [0.0, 2.72, 22.59], [0.0, 2.72, 20.43], [1.49, 4.21, 20.38], [1.49, 4.22, 18.28], [0.0, 2.73, 18.13], [0.0, 5.71, 29.05], [1.49, 1.22, 29.16], [1.49, 1.22, 26.94], [-0.0, 5.71, 26.96], [-0.0, 5.71, 24.77], [1.49, 1.22, 24.78], [1.49, 1.22, 22.6], [0.0, 5.7, 22.6], [0.0, 5.71, 20.44], [1.49, 1.23, 20.42], [1.49, 1.26, 18.33], [0.0, 5.71, 18.27]], "largest_force_eV_per_A": 0.014}, "notes_on_the_results": {"known_limit": "Where a line on other endings gives only their values, their warnings weren't printed. Such an ending may have a field, charge in its bands, next to no gap or rearranged atoms, as about half of those in a test of junctions did. "}, "run_times": ["structure search with the learned potential PET-MAD and D3 (48 atoms): 87 s on 16 vCPUs (AMD EPYC).", "r²SCAN+rVV10 relaxation of a slab in our DFT code, 5 runs (24 to 48 atoms): 17 to 53 s each on 16 vCPUs (AMD EPYC, Intel Xeon).", "r²SCAN+rVV10 single point of a slab in our DFT code, 5 runs (24 to 48 atoms): 9 to 55 s each on 16 vCPUs (AMD EPYC)."]}